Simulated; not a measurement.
{"material": "P-6m2 ZrTe(10-11) on Pm-3m YPt₃(111)", "family": "joints between two conductors", "design": {"substrate": "YPt3", "film": "ZrTe", "fit": 1}, "method": "One abrupt interface between two stoichiometric slabs in vacuum, at 0 K, with the film strained to the substrate. Indices are on the axes of each space group's standard setting. Each crystal was relaxed beforehand in r²SCAN+rVV10 in VASP. The learned potential PET-MAD ranked its faces and endings, and with D3 chose the arrangement, and but for magnetic metals and some other magnets set the film's thinning and inner displacements and each slab's far face, which DFT holds as they are. r²SCAN+rVV10 in our DFT code (PAW, 480 eV, dipole correction) relaxed up to 6 Å on each side of the interface, and the same atoms of each slab alone, for up to three pairs of endings. The values are those of the pair with the highest work of separation less the cost of its two cuts, which is the potential's less what the bare slabs gain in DFT.", "check_against_measurements": {"summary": "The works were compared with published values for 30 pairs. The 6 pairs of solid elements, whose values rest on estimated surface energies, were 0.27 J/m² off (root mean square), but the 24 of a metal on a carbide, nitride or boride, mostly measured as liquid drops and then raised by 28% (the median by which the solid metals' calculated surface energies exceed their liquids' measured surface tensions), were 1.3 J/m² too high on average, and their differences hardly beat predicting none (1.15 against 1.26 J/m²). The work functions of 41 faces, nearly all of elements, were 0.31 eV off, and 0.11 eV too low on average. Works between other compounds, and the distance, are unchecked. About a fifth of the library was added after this comparison: most of its magnets, ordered alloys and semimetals, every crystal of over 24 atoms, and those with Pr, Nd or a noble gas.", "properties": {"work of separation": {"bar": "missed, with an error in a change of 1.18 J/m², against a bar of 0.45 and 1.44 for predicting no change", "least_change_taken_as_resolved": "1.45 J/m²"}, "contact potential": {"bar": "missed, with an error in a change of 0.41 eV, against a bar of 0.30 and 0.82 for predicting no change", "least_change_taken_as_resolved": "0.45 eV"}}}, "warnings": ["Nothing tests how far the two crystals would react in time, or whether this interface could be grown. Other faces, endings or oxygen contents can give very different values."], "caution": "Some of these results are doubtful; see the notes after them.", "substrate": {"formula": "YPt3", "space_group": "Pm-3m", "lattice_lengths_A": [4.088, 4.088, 4.088], "face": "(111)", "cells_in_the_ending": 1, "outer_planes_before_relaxing": "YPt₃, YPt₃ at 2.4 Å", "on_the_relaxed_bare_face": "each element's outermost atom lies at a depth of 0.0 Å for Y and 0.2 Å for Pt", "bare_work_function_eV": 4.38}, "film": {"formula": "ZrTe", "space_group": "P-6m2", "lattice_lengths_A": [3.785, 3.785, 3.873], "face": "(10-11)", "cells_in_the_ending": 1, "outer_planes_before_relaxing": "Zr, Te at 0.4 Å, Zr at 2.5 Å, Te at 2.9 Å", "on_the_relaxed_bare_face": "each element's outermost atom lies at a depth of 0.0 Å for Te and 0.2 Å for Zr", "note": "The lattice lengths are the unstrained crystal's, and the bare levels the strained film's.", "bare_work_function_eV": 3.19}, "fit": "6 cells of ZrTe(10-11) on 4 of YPt₃(111), with [10-1-2] along [1-21], in 115.8 Å² and 140 atoms; the film is strained by +1.8% and −1.3% in the plane and −0.2% along its normal", "values": {"work_of_separation_J_per_m2": 3.35, "shortest_distance_across_A": 2.5, "contact_potential_eV": -1.19}, "standard_errors": {}, "definitions": {"work_of_separation_J_per_m2": "The energy to part the interface into two relaxed slabs, with the film still strained.", "shortest_distance_across_A": "The shortest distance between an atom of the substrate and one of the film.", "contact_potential_eV": "The film's work function less the substrate's, on the bare faces that join."}, "search": ["the learned potential PET-MAD, with D3's dispersion, relaxed 32 placings, and has a work of separation of 3.34 J/m² for this one", "YPt₃ ends, before relaxing and in one cell of its face, in YPt₃, YPt₃ at 2.4 Å", "ZrTe ends, before relaxing and in one cell of its face, in Zr, Te at 0.4 Å, Zr at 2.5 Å, Te at 2.9 Å"], "other_endings": [], "bonding": "shortest distance across 2.50 Å (Zr–Pt, the film's atom first); contacts within 1.17 times their covalent radii and 0.7 Å of both atoms' shortest: Zr–Pt 13.8 per nm² at 2.50–3.04 Å, Te–Pt 1.7 per nm² at 2.83 Å, Te–Y 3.5 per nm² at 3.12–3.36 Å", "structure": {"cell_A": [[0.0, 10.014, 0.0], [-11.563, 0.0, 0.0], [0.0, 0.0, 35.84]], "symbols": "Y Pt Pt Pt Y Pt Pt Pt Y Pt Pt Pt Y Pt Pt Pt Y Pt Pt Pt Y Pt Pt Pt Y Pt Pt Pt Y Pt Pt Pt Y Pt Pt Pt Y Pt Pt Pt Y Pt Pt Pt Y Pt Pt Pt Y Pt Pt Pt Y Pt Pt Pt Y Pt Pt Pt Y Pt Pt Pt Y Pt Pt Pt Y Pt Pt Pt Y Pt Pt Pt Y Pt Pt Pt Te Zr Te Zr Te Zr Te Zr Te Zr Te Zr Te Zr Te Zr Te Zr Te Zr Te Zr Te Zr Te Zr Te Zr Te Zr Te Zr Te Zr Te Zr Te Zr Te Zr Te Zr Te Zr Te Zr Te Zr Te Zr Te Zr Te Zr Te Zr Te Zr Te Zr", "substrate_atoms": 80, "positions_from_the_learned_potential_A": [[-5.78, 3.34, 6.58], [-1.43, 0.83, 6.8], [-2.89, 3.36, 6.8], [-4.35, 0.83, 6.8], [-5.78, 0.0, 9.12], [-4.36, 2.52, 9.11], [-2.89, 9.99, 9.11], [-7.21, 2.52, 9.11], [-2.89, 1.67, 11.46], [-7.23, 4.17, 11.46], [-5.78, 1.67, 11.46], [-4.34, 4.17, 11.46], [-5.78, 3.34, 13.85], [-1.42, 0.85, 13.81], [-2.88, 3.36, 13.8], [-4.36, 0.85, 13.85], [-5.77, 9.93, 16.27], [-4.31, 2.47, 16.34], [-2.89, 0.09, 16.23], [-7.25, 2.4, 16.18], [-8.68, 8.35, 6.58], [-4.33, 5.84, 6.8], [-5.78, 8.36, 6.8], [-7.24, 5.84, 6.8], [-8.67, 5.01, 9.12], [-7.25, 7.52, 9.11], [-5.78, 4.99, 9.11], [-10.1, 7.53, 9.11], [-5.78, 6.68, 11.46], [-10.12, 9.18, 11.46], [-8.67, 6.68, 11.46], [-7.23, 9.18, 11.46], [-8.67, 8.34, 13.84], [-4.32, 5.81, 13.78], [-5.79, 8.38, 13.79], [-7.24, 5.81, 13.83], [-8.69, 4.93, 16.27], [-7.2, 7.41, 16.18], [-5.82, 4.94, 16.33], [-10.14, 7.48, 16.34], [-0.0, 3.34, 6.58], [-7.22, 0.83, 6.8], [-8.67, 3.36, 6.8], [-10.13, 0.83, 6.8], [-11.56, 0.0, 9.12], [-10.14, 2.52, 9.11], [-8.67, 9.99, 9.11], [-1.43, 2.52, 9.11], [-8.67, 1.67, 11.46], [-1.45, 4.17, 11.46], [-11.56, 1.67, 11.46], [-10.12, 4.17, 11.46], [-11.54, 3.36, 13.82], [-7.21, 0.81, 13.83], [-8.66, 3.37, 13.79], [-10.13, 0.8, 13.78], [-11.55, 10.01, 16.18], [-9.94, 2.35, 16.1], [-8.63, 9.95, 16.33], [-1.52, 2.49, 16.18], [-2.89, 8.35, 6.58], [-10.11, 5.84, 6.8], [-0.0, 8.36, 6.8], [-1.46, 5.84, 6.8], [-2.89, 5.01, 9.12], [-1.46, 7.52, 9.11], [-0.0, 4.99, 9.11], [-4.32, 7.53, 9.11], [0.0, 6.68, 11.46], [-4.34, 9.18, 11.46], [-2.89, 6.68, 11.46], [-1.45, 9.18, 11.46], [-2.91, 8.37, 13.83], [-10.09, 5.86, 13.85], [-0.01, 8.36, 13.8], [-1.47, 5.86, 13.81], [-2.9, 5.0, 16.18], [-1.37, 7.5, 16.18], [-11.56, 5.11, 16.22], [-4.51, 7.36, 16.1], [-6.26, 3.86, 29.26], [-4.33, 5.9, 28.49], [-6.26, 6.87, 26.6], [-6.26, 4.01, 26.27], [-4.33, 4.75, 24.13], [-6.26, 6.9, 23.7], [-4.35, 7.61, 21.59], [-4.34, 4.77, 21.19], [-6.19, 5.7, 19.04], [-3.15, 8.17, 18.09], [-10.11, 3.86, 29.26], [-8.18, 5.9, 28.49], [-10.11, 6.87, 26.6], [-10.11, 4.01, 26.27], [-8.18, 4.75, 24.13], [-10.11, 6.9, 23.7], [-8.21, 7.62, 21.6], [-8.01, 4.79, 21.3], [-9.85, 5.35, 19.26], [-8.41, 7.88, 18.48], [-8.19, 8.87, 29.26], [-6.26, 0.89, 28.49], [-8.18, 1.86, 26.6], [-8.18, 9.02, 26.27], [-6.26, 9.76, 24.13], [-8.18, 1.89, 23.7], [-6.23, 2.62, 21.6], [-6.44, 9.8, 21.3], [-8.26, 0.7, 19.04], [-6.04, 2.87, 18.48], [-2.4, 3.86, 29.26], [-0.48, 5.9, 28.49], [-2.4, 6.87, 26.6], [-2.4, 4.01, 26.27], [-0.47, 4.75, 24.13], [-2.4, 6.9, 23.7], [-0.47, 7.61, 21.59], [-0.43, 4.75, 21.24], [-2.33, 5.33, 19.16], [-0.15, 7.39, 18.62], [-0.48, 8.87, 29.26], [-10.11, 0.89, 28.49], [-0.47, 1.86, 26.6], [-0.47, 9.02, 26.27], [-10.11, 9.76, 24.13], [-0.47, 1.89, 23.7], [-10.1, 2.6, 21.59], [-10.1, 9.77, 21.19], [-0.55, 0.33, 19.17], [-11.3, 3.17, 18.08], [-4.33, 8.87, 29.26], [-2.4, 0.89, 28.49], [-4.33, 1.86, 26.6], [-4.33, 9.02, 26.27], [-2.4, 9.76, 24.13], [-4.33, 1.89, 23.7], [-2.41, 2.61, 21.59], [-2.45, 9.76, 21.24], [-4.6, 0.34, 19.26], [-2.74, 2.38, 18.62]], "relaxed_positions_A": [[-5.78, 3.34, 6.58], [-1.43, 0.83, 6.8], [-2.89, 3.36, 6.8], [-4.35, 0.83, 6.8], [-5.78, 0.0, 9.12], [-4.36, 2.52, 9.11], [-2.89, 9.99, 9.11], [-7.21, 2.52, 9.11], [-2.89, 1.67, 11.46], [-7.23, 4.17, 11.46], [-5.78, 1.67, 11.46], [-4.34, 4.17, 11.46], [-5.78, 3.34, 13.86], [-1.43, 0.86, 13.81], [-2.88, 3.34, 13.81], [-4.35, 0.86, 13.85], [-5.76, 9.97, 16.22], [-4.3, 2.48, 16.36], [-2.89, 0.07, 16.2], [-7.23, 2.43, 16.2], [-8.68, 8.35, 6.58], [-4.33, 5.84, 6.8], [-5.78, 8.36, 6.8], [-7.24, 5.84, 6.8], [-8.67, 5.01, 9.12], [-7.25, 7.52, 9.11], [-5.78, 4.99, 9.11], [-10.1, 7.53, 9.11], [-5.78, 6.68, 11.46], [-10.12, 9.18, 11.46], [-8.67, 6.68, 11.46], [-7.23, 9.18, 11.46], [-8.68, 8.35, 13.86], [-4.33, 5.82, 13.79], [-5.79, 8.38, 13.79], [-7.23, 5.83, 13.84], [-8.69, 4.96, 16.22], [-7.22, 7.44, 16.2], [-5.82, 4.98, 16.34], [-10.16, 7.49, 16.36], [-0.0, 3.34, 6.58], [-7.22, 0.83, 6.8], [-8.67, 3.36, 6.8], [-10.13, 0.83, 6.8], [-11.56, 0.0, 9.12], [-10.14, 2.52, 9.11], [-8.67, 9.99, 9.11], [-1.43, 2.52, 9.11], [-8.67, 1.67, 11.46], [-1.45, 4.17, 11.46], [-11.56, 1.67, 11.46], [-10.12, 4.17, 11.46], [-11.55, 3.36, 13.82], [-7.22, 0.83, 13.84], [-8.66, 3.38, 13.79], [-10.12, 0.81, 13.79], [-11.56, 10.02, 16.15], [-9.93, 2.37, 16.07], [-8.63, 9.98, 16.34], [-1.51, 2.51, 16.19], [-2.89, 8.35, 6.58], [-10.11, 5.84, 6.8], [-0.0, 8.36, 6.8], [-1.46, 5.84, 6.8], [-2.89, 5.01, 9.12], [-1.46, 7.52, 9.11], [-0.0, 4.99, 9.11], [-4.32, 7.53, 9.11], [0.0, 6.68, 11.46], [-4.34, 9.18, 11.46], [-2.89, 6.68, 11.46], [-1.45, 9.18, 11.46], [-2.91, 8.37, 13.82], [-10.1, 5.87, 13.85], [-0.01, 8.35, 13.81], [-1.46, 5.86, 13.81], [-2.89, 5.01, 16.15], [-1.38, 7.52, 16.2], [-11.57, 5.08, 16.2], [-4.52, 7.38, 16.07], [-6.26, 3.83, 29.31], [-4.33, 5.86, 28.54], [-6.26, 6.83, 26.65], [-6.26, 3.98, 26.32], [-4.33, 4.72, 24.18], [-6.26, 6.86, 23.75], [-4.33, 7.59, 21.65], [-4.34, 4.74, 21.24], [-6.21, 5.61, 19.07], [-3.2, 8.12, 18.06], [-10.12, 3.83, 29.31], [-8.19, 5.86, 28.54], [-10.11, 6.83, 26.65], [-10.11, 3.98, 26.32], [-8.19, 4.72, 24.18], [-10.11, 6.86, 23.75], [-8.21, 7.6, 21.62], [-8.07, 4.75, 21.35], [-9.92, 5.34, 19.32], [-8.46, 7.81, 18.46], [-8.19, 8.83, 29.31], [-6.26, 0.86, 28.54], [-8.19, 1.82, 26.65], [-8.19, 8.98, 26.32], [-6.26, 9.72, 24.18], [-8.19, 1.85, 23.75], [-6.24, 2.59, 21.62], [-6.38, 9.76, 21.35], [-8.24, 0.6, 19.07], [-5.99, 2.8, 18.46], [-2.41, 3.83, 29.31], [-0.48, 5.86, 28.54], [-2.41, 6.83, 26.65], [-2.4, 3.98, 26.32], [-0.48, 4.72, 24.18], [-2.41, 6.86, 23.75], [-0.46, 7.59, 21.66], [-0.47, 4.73, 21.28], [-2.38, 5.37, 19.21], [-0.2, 7.46, 18.67], [-0.48, 8.83, 29.31], [-10.12, 0.86, 28.54], [-0.48, 1.82, 26.65], [-0.48, 8.98, 26.32], [-10.11, 9.72, 24.18], [-0.48, 1.85, 23.75], [-10.12, 2.59, 21.65], [-10.11, 9.75, 21.24], [-0.5, 0.37, 19.21], [-11.26, 3.13, 18.05], [-4.34, 8.83, 29.31], [-2.41, 0.86, 28.54], [-4.33, 1.82, 26.65], [-4.33, 8.98, 26.32], [-2.41, 9.72, 24.18], [-4.33, 1.85, 23.75], [-2.42, 2.58, 21.66], [-2.41, 9.74, 21.28], [-4.53, 0.33, 19.32], [-2.69, 2.45, 18.67]], "largest_force_eV_per_A": 0.028}, "notes_on_the_results": {"warnings": ["The joined cell has rearranged, moving an atom of Zr in ZrTe by 1.4 Å, and another search could end elsewhere."]}, "run_times": ["structure search with the learned potential PET-MAD and D3 (140 atoms): 271 s on 16 vCPUs (AMD EPYC).", "r²SCAN+rVV10 relaxation of a slab in our DFT code, 3 runs (60 to 140 atoms): 60 to 299 s each on 16 vCPUs (AMD EPYC).", "r²SCAN+rVV10 single point of a slab in our DFT code (140 atoms): 235 s on 60 vCPUs (Intel Xeon).", "r²SCAN+rVV10 single point of a slab in our DFT code, 2 runs (60 to 80 atoms): 50 to 59 s each on 16 vCPUs (AMD EPYC)."]}